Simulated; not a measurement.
{"formula": "Be2Br3Cl", "space_group": "Cm", "property": "Bader charges", "method": {"name": "r²SCAN+rVV10, with Bader's analysis of the density", "program": "our DFT code", "known_error": "In our tests on over 100 crystals, our DFT code's and VASP's mean charges of an element differed by 0.01 e in the median, and by about 0.3 e at most, in perchlorates, where our DFT code's match a calculation with all the electrons."}, "notes": ["A Bader charge is not an oxidation state: in a salt it's usually smaller, and in an alloy it also counts how the atoms share the space.", "Our own script averages the atoms' charges, and gives any maximum of the density on a bond between two like atoms of a non-metal or metalloid to those atoms.", "The remaining notes are on the crystal's structure and ground state.", "The gap of a halide in r²SCAN+rVV10 is typically 25 to 35% too narrow, by our tests."], "values": {"mean_charges_e": {"Be": 1.7, "Br": -0.84, "Cl": -0.89}, "mean_basin_volumes_Å3": {"Be": 2.0, "Br": 38.2, "Cl": 33.0}}, "structure": {"cell": {"a": 11.634, "b": 5.437, "c": 5.425, "beta": 117.94}, "sites": [["Be", "4b", 0, 0.2458, 0], ["Br", "2a", 0.1181, 0, 0.8902], ["Br", "2a", 0.3806, 0, 0.6641], ["Br", "2a", 0.6165, 0, 0.3391], ["Cl", "2a", 0.8956, 0, 0.0946]], "relaxed_in": "r²SCAN+rVV10", "starting_structure": "a calculated one from the Open Quantum Materials Database"}, "ground_state": {"method": "r²SCAN+rVV10", "program": "our DFT code", "energy_above_hull_meV_per_atom": 7, "magnetic_order": "none"}, "run_times": {"this_property": ["Our DFT code, r²SCAN+rVV10 single point with Bader charges (6 atoms, 245 k-points): 21 s on 4 vCPUs (Intel Xeon)."]}}